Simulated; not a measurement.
{"formula": "CaGe4O9", "space_group": "C2", "property": "point defect", "of": {"defect": "N on O's site", "site": ["O", "2a", 0, 0.2295, 0]}, "method": {"name": "HSE06 supercell at one k-point, with the atoms held where r²SCAN left them after a search in PBEsol, and corrected for its size", "program": "VASP 6.6.1, with our DFT code for the band gap and the permittivities, and pydefect 0.10.1 for the correction", "known_error": "Only two deep acceptors' levels were checked, which were 0.06 and 0.13 eV deeper than measured."}, "notes": ["Only the nearest neighbours are listed, so longer bonds may be left out.", "The remaining notes are on the crystal's structure and ground state.", "The gap in r²SCAN is typically 20 to 30% too narrow, by our tests."], "caution": "Some of these results are doubtful; see the notes after them.", "structure": {"cell": {"a": 7.208, "b": 11.119, "c": 4.715, "beta": 116.13}, "sites": [["Ca", "2a", 0, 0, 0], ["Ge", "2a", 0, 0.6865, 0], ["Ge", "2b", 0, 0.5105, 0.5], ["Ge", "4c", 0.2249, 0.286, 0.3173], ["O", "2a", 0, 0.2295, 0], ["O", "4c", 0.1051, 0.8168, 0.8467], ["O", "4c", 0.1441, 0.5718, 0.8755], ["O", "4c", 0.2017, 0.4211, 0.4918], ["O", "4c", 0.2218, 0.6731, 0.4023]], "relaxed_in": "r²SCAN", "starting_structure": "a calculated one from the Open Quantum Materials Database"}, "values": {"host_band_gap_eV": 5.17, "stable_charges": null, "transition_levels": [{"charges": "+3/0", "above_valence_band_eV": null, "below_conduction_band_eV": null}, {"charges": "0/-1", "above_valence_band_eV": 2.46, "below_conduction_band_eV": 2.7}]}, "ground_state": {"method": "r²SCAN", "program": "our DFT code", "energy_above_hull_meV_per_atom": 27, "magnetic_order": "none"}, "notes_on_the_results": {"notes": ["Charges from +3 to −1 were calculated, in a supercell of 70 atoms whose images lie 10.1 Å apart. There, at one mean-value k-point, away from Γ, VASP relaxed 18 defect structures with PBEsol, and then, with r²SCAN, the best at each charge that the defect held. A relaxation stops, often at its first step in the second functional, once it is predicted to gain under 4 meV more in the first or 8 meV in the second, and that gain is counted. One that runs out of steps may have up to 50 meV left. The size correction (after Kumagai and Oba) uses a static permittivity of 11.2 to 12.0 by axis. Of three sites it is on the one that is lowest at a charge of −1, by 0.20 and 0.29 eV in PBEsol. Its other charges were started only there, and on another site its levels may differ. Of the five sites that O has, only three were calculated.", "VASP then ran HSE06 on five of the defect's structures and on the perfect cell, with the atoms held. Those are the states that were stable in r²SCAN or might become so, and the hybrid hasn't tested any other charge. The valence-band top is the perfect cell's highest level, moved by r²SCAN's step from its k-point to the true top, and the gap of 5.2 eV is HSE06's by our DFT code.", "The study in r²SCAN has these doubts. The closed shell at a charge of +1 came out unstable beside a stable open one, from whose structure it wasn't started. So a lower form or spin of it may have been missed, and its energy and levels aren't settled. The hybrid ran only on its structures, so a level beside a charge of +1 isn't settled here either.", "As the Fermi level rises through the gap, the defect's charge seems to go from +3 to 0, then −1. (+3/0) isn't settled, and came out 1.61 eV above the valence-band top and 3.55 eV below the conduction-band bottom. It takes more than one electron at once (negative U), and there the charge +2 lies 0.33 eV higher and +1 lies 0.97 eV higher. (0/−1) lies 2.46 eV above the valence-band top and 2.70 eV below the conduction-band bottom.", "Counting from the valence-band top, the study from r²SCAN's energies, in the same gap, has (+3/0) at 1.52 eV; (0/−1) at 2.51 eV. Not all of that study's levels are settled.", "At a charge of −1, it has 2 Ge at 1.75 Å and 1 Ca at 2.40 Å, where O had 2 Ge at 1.77 Å and 1 Ca at 2.55 Å. At a charge of 0, with one unpaired electron and 83% of the atoms' spin on one N, it has 2 Ge at 1.84 Å and 1 Ca at 2.52 Å, where O had 2 Ge at 1.77 Å and 1 Ca at 2.55 Å. At a charge of +3, it has 1 O at 1.23 Å, 1 Ge at 1.95 Å and 1 Ca at 2.53 Å, where O had 2 Ge at 1.77 Å and 1 Ca at 2.55 Å (of which 1 Ge is now 3.77 Å away), and lies 1.5 Å off the site, and one O atom has moved 1.1 Å off its site.", "At a charge of +3, HSE06 leaves a force of 1.2 eV/Å, net of any in the perfect cell, on an atom, so that state might gain up to some tenths of an eV by relaxing.", "HSE06 often makes so wide a gap too narrow, by a few tenths of an eV or, in the widest, by over 2 eV, so levels may lie further from one edge or both than is given, and one just inside the true gap may be missed."]}, "run_times": {"this_property": ["Our DFT code, r²SCAN single point (14 atoms, 60 k-points): 13 s on 4 vCPUs (AMD EPYC).", "Our DFT code, HSE06 single point with band energies (14 atoms, 36 k-points, bands at 3 k-points): 48 s on 16 vCPUs (AMD EPYC).", "Our DFT code, r²SCAN single point with band energies (14 atoms, 105 k-points, bands at 4 k-points): 20 s on 4 vCPUs (AMD EPYC).", "Our DFT code, r²SCAN DFPT Γ-point phonons, permittivity and Born charges with their ground state (14 atoms, 60 k-points, further k-points of its own for the field's response): 36 s on 16 vCPUs (AMD EPYC).", "pydefect, finite-size charge corrections, 23 runs: 2 s each on 4 vCPUs, summing to 46 s.", "Its runs, timed or not, include those on the perfect crystal, and the semilocal search for the defect's structures."]}}